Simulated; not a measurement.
{"formula": "BaAs2Se4", "space_group": "Cc", "property": "orbital make-up of the electronic states", "method": {"name": "r²SCAN+rVV10, with Löwdin's projections of the states", "program": "our DFT code", "known_error": "In our tests on 61 crystals, our DFT code and VASP agreed within 0.05 eV on a centre and 1 point on a share nine times in ten, but another choice of orbitals often changes a share by 10 to 60% of itself, and typically moves a centre by 0.1 eV, or by 0.3 for an early metal's d and 0.7 for a metal's p."}, "notes": ["Our DFT code projects the states on free atoms' orbitals, made orthogonal by Löwdin's method, and our own script averages over energy, so counts and shares are approximate.", "A shell's centre is the mean energy of the middle 80% of its filled states, over all its element's atoms, and its marks are the means around their 10% and 90% points. Its count includes its share of the bonds, so a formally empty shell has one too.", "Energies are from the valence-band top, and states are counted down to −17 eV. A shell may have gaps between its marks, so its centre is a mean and needn't be a level. Weight in a distant band can pull a mark far out, and the centre too.", "The shares of the highest filled and the lowest empty state are means over any states that are degenerate with them. Those within 0.3 eV can differ, since a flatter band nearby can outweigh that state.", "The rest of the states lies in shells that aren't named, such as most elements' outer s, or in no orbital, as between the atoms. Most metals' empty p shells aren't projected on, so their neighbours' counts and shares take in part of that weight.", "The empty d shell of Ba is projected on for the shares, and not for the counts.", "The d shell of Ba is wide enough to take in part of the neighbours' states, so its weight in the filled states can be too high.", "These states are calculated without spin–orbit coupling, which would split Ba 5p and Se 4p.", "The remaining notes are on the crystal's structure and ground state.", "The gap in r²SCAN+rVV10 is typically 20 to 30% too narrow, by our tests."], "caution": "The crystal's structure or ground state is in some doubt; see the notes after the results.", "values": {"filled_shells": {"Ba 5p": {"electrons_per_atom": 6.0, "centre_eV": -13.03, "lower_mark_eV": -13.5, "upper_mark_eV": -12.5}, "As 4s": {"electrons_per_atom": 1.8, "centre_eV": -10.62, "lower_mark_eV": -14.9, "upper_mark_eV": -3.6}, "As 4p": {"electrons_per_atom": 2.9, "centre_eV": null, "lower_mark_eV": null, "upper_mark_eV": -1.4}, "Se 4p": {"electrons_per_atom": 4.5, "centre_eV": -2.41, "lower_mark_eV": -5.9, "upper_mark_eV": -0.6}}, "shares_within_0.3_eV_of_the_valence_band_top_percent": {"Se 4p": 81, "As 4p": 10, "As 4s": 4, "Ba 5d": 3, "the rest": 3}, "shares_within_0.3_eV_of_the_conduction_band_bottom_percent": {"As 4p": 40, "Se 4p": 33, "Ba 5d": 9, "As 4s": 5, "the rest": 12}, "shares_of_the_highest_filled_state_percent": {"Se 4p": 84, "As 4p": 9, "Ba 5d": 2, "As 4s": 2, "the rest": 3}, "shares_of_the_lowest_empty_state_percent": {"As 4p": 45, "Se 4p": 35, "Ba 5d": 5, "As 4s": 5, "the rest": 11}}, "structure": {"cell": {"a": 9.748, "b": 9.228, "c": 9.772, "beta": 114.35}, "sites": [["Ba", "4a", 0, 0.1922, 0], ["As", "4a", 0.065, 0.4762, 0.776], ["As", "4a", 0.3948, 0.2715, 0.9657], ["Se", "4a", 0.078, 0.1268, 0.6877], ["Se", "4a", 0.0745, 0.2751, 0.3534], ["Se", "4a", 0.258, 0.4645, 0.1979], ["Se", "4a", 0.3431, 0.0264, 0.035]], "relaxed_in": "r²SCAN+rVV10", "starting_structure": "a calculated one from the Alexandria database"}, "ground_state": {"method": "r²SCAN+rVV10", "program": "our DFT code", "energy_above_hull_meV_per_atom": 76, "magnetic_order": "none"}, "notes_on_the_results": {"notes": ["Part of As 4p lies far down, among the s bands, which pull its lower mark down to −11.0 eV, and can pull its centre too, which comes out at −4.19 eV, so neither is given as a value.", "The highest energy at which Ba 5p holds most of the states is −12.66 eV, with no empty range between that and the next filled states.", "The remaining notes are on the crystal's structure and ground state.", "The crystal's relaxation moved far from the starting structure."]}, "run_times": {"this_property": ["Our DFT code, r²SCAN+rVV10 single point with density of states, 2 runs (14 atoms, 48 k-points, 567-point k-mesh for the density of states): 99 s to 1.8 min each on 16 vCPUs (AMD EPYC).", "Of these, the runs added for the analysis of the shells (methods run: r²SCAN+rVV10) used 26 vCPU-minutes.", "Of these, the runs added for the analysis of the band edges (methods run: r²SCAN+rVV10) used 28 vCPU-minutes.", "A calculation may also rest on runs that weren't added for it."]}}